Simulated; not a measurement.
{"formula": "V2Co4Ni3", "space_group": "C2/m", "property": "magnetic moments under pressure", "method": {"name": "r²SCAN, from cells of slightly less and more volume with the shape and atoms relaxed, at 0 K", "program": "dft", "known_error": "In our tests of r²SCAN on three strongly magnetic metals, the net moment's fall with pressure was within 12% of the measured one in two of them, but three times too small in YFe₂, and in 29 crystals whose d ln m/d ln V was 1 or more, another meta-GGA found no magnetic order in half, and typically differed by a factor of two in the rest."}, "notes": ["The remaining notes are on the crystal's structure and ground state.", "r²SCAN puts the magnetic metals Cr, Fe and Co too low in energy beside many of their compounds, so one that has been made can seem unstable, most of all where that element is among its competing phases.", "r²SCAN can give a metal moments that are too large, or that the real one lacks, and can choose the wrong order."], "values": {"log_moment_slope_with_log_volume": 1.79, "hydrostatic_bulk_modulus_GPa": 198}, "structure": {"cell": {"a": 7.867, "b": 3.541, "c": 7.502, "beta": 108.11}, "sites": [["V", "4i", 0.3348, 0, 0.7763], ["Co", "4i", 0.0029, 0, 0.6642], ["Co", "4i", 0.3299, 0, 0.1058], ["Ni", "2a", 0, 0, 0], ["Ni", "4i", 0.3323, 0, 0.4436]], "relaxed_in": "r²SCAN", "starting_structure": "a calculated one from the Alexandria database"}, "ground_state": {"method": "r²SCAN", "program": "dft", "energy_above_hull_meV_per_atom": 81, "magnetic_order": "ferrimagnetic"}, "notes_on_the_results": {"notes": ["With 2% less and more volume (steps of 0.02 in ln V), and the shape and atoms relaxed, in the same magnetic order, the pressure changes by +4.17 and −3.76 GPa, which is a bulk modulus of 198 GPa. Each 1% of volume changes a by 0.32%, b by 0.32% and c by 0.35%, and the angles too.", "The integral of the spin density's size, which is 1.16 μB per atom, changes by −3.63% when squeezed and by +3.51% when stretched, so d ln m/d ln V is 1.79. The net moment changes by −0.089 and +0.070 μB per formula unit."]}, "run_times": {"this_property": ["r²SCAN relaxation in a fixed cell, 9 runs (9 atoms, 960 k-points, spin-polarised): from 31 s (3 steps) to 1.9 min (4 steps) on 16 vCPUs, summing to 9.9 min."]}}